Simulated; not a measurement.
{"series": "N on the O site of amorphous Al₂SiO₅ in a stack of Al₂SiO₅ on GaN(0001), by its depth at interface 1, the Ga face, (0001), of GaN under Al₂SiO₅", "what_changes": "its depth, and with it the local bonds and strain, and the potential of any built-in field, which in a glass is an accident of this small cell", "about": "These values are gathered from the members' own records, and the series may have further members that aren't given here. A pair of members is compared in the methods that have both. The methods disagree on it if two put it in opposite orders, each by more than any stated margin, and it's otherwise too close to tell if one is within that margin. Signs are counted likewise. A percentage is null where the mean size is within the margin. Agreement between methods doesn't show that they're right.", "quantities": [{"quantity": "the level +3/+2, in eV over the valence edge of GaN", "methods_and_checks": ["Plane-wave PAW DFT, with waves that fade out about a cutoff of 510 eV and end at 561, the one k-point (¼, ¼, ¼) and 0.01 eV of Gaussian smearing. The meta-GGA r²SCAN and the screened hybrid HSE06 each relaxed all the atoms, at a fixed lattice. Each cell is a periodic stack of 200 to 350 atoms or so, and a charge's images are corrected for in a model of layered dielectrics. Each charge has the lowest form that a search found near that site with the charge kept at the defect. Where a level lies outside the stack's gap, one of its charges is only metastable, and may lie several eV over a form that gives its carrier to the bands. A layer's band edges are calculated apart, in the same functional on a k-mesh, and lined up by the potential at its inner atoms. They are the bulk material's, and lack a thin layer's confinement, though a monolayer's are those of the lone sheet. A crystal's have r²SCAN's shift from spin–orbit coupling, which nothing else has, and a glass's lie in the tails of its bands. Against 10 measured levels of dangling bonds at Si and SiC under SiO₂, HSE06 was 0.58 eV off on average (28% of the gap). That failed our check, as it did no better between like cases than predicting no change. On Si its +1/0 levels were on average 0.31 eV too low (28%), and its 0/−1 levels 0.13 eV too high (12%). On SiC those of a C adatom over a second-layer C, which may not be the measured centre, were 2.01 eV too high (62%). On the hollow site, which was tried afterwards, its +1/0 level was 0.43 eV too low (13%), and its 0/−1 level 0.92 eV too high (28%). Against 46 measured levels of main-group defects in bulk crystals, placed in the middle of such stacks' channels, HSE06 gave a value for 43, and was 0.13 eV off on average (7% of the gap). That missed our marks, but beat predicting no change between like cases. Against 24 measured levels of transition metals placed likewise, HSE06 was 0.18 eV off on average (13% of the gap). That passed our check. Against 9 measured levels in insulators, which are less surely assigned, HSE06 gave a value for 7, and was 0.54 eV off on average (8% of the insulator's calculated gap), mostly too low. That missed our marks, but beat predicting no change between like cases. Against 36 measured valence offsets at insulators, HSE06 was 0.73 eV off on average (36% of their size), mostly too low. That missed our marks, but beat predicting no change between like cases. HSE06's isotropic hyperfine couplings were a median of 22% from 9 measured ones. That missed our marks, but beat predicting no change between like cases."], "members": [{"member": "0.8 Å into the amorphous Al₂SiO₅ from interface 1, the Ga face, (0001), of GaN under Al₂SiO₅ (at O160, which was bonded to two Al and one Ga)", "note": "A cell of twice the area moves HSE06's energy of charge +3 by +0.24 eV, +2 by +0.22 eV and +1 by +0.22 eV, so the values aren't converged to better than that.", "HSE06": -0.22, "HISS": 0.08, "TASK": -0.69}, {"member": "2.5 Å into the amorphous Al₂SiO₅ from interface 1, the Ga face, (0001), of GaN under Al₂SiO₅ (at O228, which was bonded to two Si)", "note": "In HSE06 these atoms have left their sites in the clean stack, by up to 1.6 Å: in charge +3, N276. The energies and levels of such a charge include that rearrangement. In HSE06's charge +3 the stack has rebonded well beyond the defect, and an atom over 5 Å away has moved by over 1 Å. Its energy and levels include that rearrangement. The starts as nitrite, in charge +5, lay too high to count or didn't keep that charge at the defect, in HSE06 too. A cell of twice the area moves HSE06's energy of charge +2 by -0.16 eV, so the values aren't converged to better than that.", "HSE06": -0.91, "HISS": -0.69, "TASK": -1.84}, {"member": "2.8 Å into the amorphous Al₂SiO₅ from interface 1, the Ga face, (0001), of GaN under Al₂SiO₅ (at O201, which was bonded to one Al and one Si)", "note": "In HSE06 these two charges are never the lowest together. In HSE06 these atoms have left their sites in the clean stack, by up to 3.0 Å: in charge +5 and +4, O247 and Al265; in charge +3 and +2, Al265; in charge −1, Si199. The energies and levels of such a charge include that rearrangement. In HSE06's charge +5, +4, +3 and −1 the stack has rebonded well beyond the defect, and an atom over 5 Å away has moved by over 1 Å. Its energy and levels include that rearrangement. A cell of twice the area moves HSE06's energy of charge +4 by -0.19 eV, +3 by +0.49 eV, +2 by +0.23 eV and −1 by -0.72 eV, so the values aren't converged to better than that. In a cell of twice the area, charge +3 and −1 relaxed to other bonds, which is part of its change there. In HSE06's charge +5 the atoms that have moved or rebonded reach nearly or right across the cell, so that form may need its own periodic images. ", "HSE06": -0.14, "HISS": -0.04, "TASK": -1.01}, {"member": "4.8 Å into the amorphous Al₂SiO₅ from interface 1, the Ga face, (0001), of GaN under Al₂SiO₅ (at O248, which was bonded to two Al and one Si)", "note": "In HSE06 these atoms have left their sites in the clean stack, by up to 1.8 Å: in charge +5, +4, +3, +2 and +1, Al208 and O216; in charge 0 and −1, Al174. The energies and levels of such a charge include that rearrangement. In charge +1 the atoms ended in different forms in HSE06 and r²SCAN, so part of their difference is one of structure. In HSE06's charge +5, +4, +2 and +1 the stack has rebonded well beyond the defect, and an atom over 5 Å away has moved by over 1 Å. Its energy and levels include that rearrangement. In HSE06's charge +5 and +4 the defect's rebonding has left Si275 short of a bond, about 4 Å away and 0.9 Å into the amorphous Al₂SiO₅ from interface 2, the N face, (000-1), of GaN under Al₂SiO₅. A carrier on such an atom counts as staying at the defect, but the place given doesn't follow it there. In HSE06's charge +5, +4 and +2 the atoms that have moved or rebonded reach nearly or right across the cell, so that form may need its own periodic images. ", "HSE06": 0.23, "HISS": 0.53, "TASK": 0.19, "r²SCAN": -0.27}], "agreement": {"margin": 0.05, "HISS against HSE06": {"on_each_member's_sign": {"agree": 2, "disagree": 1, "too_close_to_tell": 1}, "on_each_pair's_order": {"agree": 5, "disagree": 1}, "mean_difference": 0.23, "mean_absolute_difference_as_percent_of_the_mean_size": 61.3, "mean_absolute_difference_in_changes_between_members_as_percent_of_their_mean_size": 19.4}, "TASK against HSE06": {"on_each_member's_sign": {"agree": 4, "disagree": 0}, "on_each_pair's_order": {"agree": 5, "disagree": 1}, "mean_difference": -0.578, "mean_absolute_difference_as_percent_of_the_mean_size": 154.0, "mean_absolute_difference_in_changes_between_members_as_percent_of_their_mean_size": 87.7}}}, {"quantity": "the level +2/+1, in eV over the valence edge of GaN", "methods_and_checks": ["Plane-wave PAW DFT, with waves that fade out about a cutoff of 510 eV and end at 561, the one k-point (¼, ¼, ¼) and 0.01 eV of Gaussian smearing. The meta-GGA r²SCAN and the screened hybrid HSE06 each relaxed all the atoms, at a fixed lattice. Each cell is a periodic stack of 200 to 350 atoms or so, and a charge's images are corrected for in a model of layered dielectrics. Each charge has the lowest form that a search found near that site with the charge kept at the defect. Where a level lies outside the stack's gap, one of its charges is only metastable, and may lie several eV over a form that gives its carrier to the bands. A layer's band edges are calculated apart, in the same functional on a k-mesh, and lined up by the potential at its inner atoms. They are the bulk material's, and lack a thin layer's confinement, though a monolayer's are those of the lone sheet. A crystal's have r²SCAN's shift from spin–orbit coupling, which nothing else has, and a glass's lie in the tails of its bands. Against 10 measured levels of dangling bonds at Si and SiC under SiO₂, HSE06 was 0.58 eV off on average (28% of the gap). That failed our check, as it did no better between like cases than predicting no change. On Si its +1/0 levels were on average 0.31 eV too low (28%), and its 0/−1 levels 0.13 eV too high (12%). On SiC those of a C adatom over a second-layer C, which may not be the measured centre, were 2.01 eV too high (62%). On the hollow site, which was tried afterwards, its +1/0 level was 0.43 eV too low (13%), and its 0/−1 level 0.92 eV too high (28%). Against 46 measured levels of main-group defects in bulk crystals, placed in the middle of such stacks' channels, HSE06 gave a value for 43, and was 0.13 eV off on average (7% of the gap). That missed our marks, but beat predicting no change between like cases. Against 24 measured levels of transition metals placed likewise, HSE06 was 0.18 eV off on average (13% of the gap). That passed our check. Against 9 measured levels in insulators, which are less surely assigned, HSE06 gave a value for 7, and was 0.54 eV off on average (8% of the insulator's calculated gap), mostly too low. That missed our marks, but beat predicting no change between like cases. Against 36 measured valence offsets at insulators, HSE06 was 0.73 eV off on average (36% of their size), mostly too low. That missed our marks, but beat predicting no change between like cases. HSE06's isotropic hyperfine couplings were a median of 22% from 9 measured ones. That missed our marks, but beat predicting no change between like cases."], "members": [{"member": "0.8 Å into the amorphous Al₂SiO₅ from interface 1, the Ga face, (0001), of GaN under Al₂SiO₅ (at O160, which was bonded to two Al and one Ga)", "note": "In HSE06 these two charges are never the lowest together. A cell of twice the area moves HSE06's energy of charge +3 by +0.24 eV, +2 by +0.22 eV and +1 by +0.22 eV, so the values aren't converged to better than that.", "HSE06": 1.73, "HISS": 2.23, "TASK": 1.09, "r²SCAN": 1.1}, {"member": "2.5 Å into the amorphous Al₂SiO₅ from interface 1, the Ga face, (0001), of GaN under Al₂SiO₅ (at O228, which was bonded to two Si)", "note": "In HSE06 these atoms have left their sites in the clean stack, by up to 1.6 Å: in charge +3, N276. The energies and levels of such a charge include that rearrangement. In HSE06's charge +3 the stack has rebonded well beyond the defect, and an atom over 5 Å away has moved by over 1 Å. Its energy and levels include that rearrangement. The starts as nitrite, in charge +5, lay too high to count or didn't keep that charge at the defect, in HSE06 too. A cell of twice the area moves HSE06's energy of charge +2 by -0.16 eV, so the values aren't converged to better than that.", "HSE06": -0.02, "HISS": 0.39, "TASK": -0.68}, {"member": "2.8 Å into the amorphous Al₂SiO₅ from interface 1, the Ga face, (0001), of GaN under Al₂SiO₅ (at O201, which was bonded to one Al and one Si)", "note": "In HSE06 these atoms have left their sites in the clean stack, by up to 3.0 Å: in charge +5 and +4, O247 and Al265; in charge +3 and +2, Al265; in charge −1, Si199. The energies and levels of such a charge include that rearrangement. In HSE06's charge +5, +4, +3 and −1 the stack has rebonded well beyond the defect, and an atom over 5 Å away has moved by over 1 Å. Its energy and levels include that rearrangement. A cell of twice the area moves HSE06's energy of charge +4 by -0.19 eV, +3 by +0.49 eV, +2 by +0.23 eV and −1 by -0.72 eV, so the values aren't converged to better than that. In a cell of twice the area, charge +3 and −1 relaxed to other bonds, which is part of its change there. In HSE06's charge +5 the atoms that have moved or rebonded reach nearly or right across the cell, so that form may need its own periodic images. ", "HSE06": 0.94, "HISS": 1.34, "TASK": 0.26, "r²SCAN": 0.33}, {"member": "4.8 Å into the amorphous Al₂SiO₅ from interface 1, the Ga face, (0001), of GaN under Al₂SiO₅ (at O248, which was bonded to two Al and one Si)", "note": "In HSE06 these two charges are never the lowest together. In HSE06 these atoms have left their sites in the clean stack, by up to 1.8 Å: in charge +5, +4, +3, +2 and +1, Al208 and O216; in charge 0 and −1, Al174. The energies and levels of such a charge include that rearrangement. In charge +1 the atoms ended in different forms in HSE06 and r²SCAN, so part of their difference is one of structure. In HSE06's charge +5, +4, +2 and +1 the stack has rebonded well beyond the defect, and an atom over 5 Å away has moved by over 1 Å. Its energy and levels include that rearrangement. In HSE06's charge +5 and +4 the defect's rebonding has left Si275 short of a bond, about 4 Å away and 0.9 Å into the amorphous Al₂SiO₅ from interface 2, the N face, (000-1), of GaN under Al₂SiO₅. A carrier on such an atom counts as staying at the defect, but the place given doesn't follow it there. In HSE06's charge +5, +4 and +2 the atoms that have moved or rebonded reach nearly or right across the cell, so that form may need its own periodic images. ", "HSE06": 2.35, "HISS": 2.66, "TASK": 2.0, "r²SCAN": 1.9}], "agreement": {"margin": 0.05, "HISS against HSE06": {"on_each_member's_sign": {"agree": 3, "disagree": 0, "too_close_to_tell": 1}, "on_each_pair's_order": {"agree": 6, "disagree": 0}, "mean_difference": 0.405, "mean_absolute_difference_as_percent_of_the_mean_size": 32.1, "mean_absolute_difference_in_changes_between_members_as_percent_of_their_mean_size": 7.3}, "TASK against HSE06": {"on_each_member's_sign": {"agree": 3, "disagree": 0, "too_close_to_tell": 1}, "on_each_pair's_order": {"agree": 6, "disagree": 0}, "mean_difference": -0.583, "mean_absolute_difference_as_percent_of_the_mean_size": 46.2, "mean_absolute_difference_in_changes_between_members_as_percent_of_their_mean_size": 12.8}, "r²SCAN against HSE06": {"on_each_member's_sign": {"agree": 3, "disagree": 0}, "on_each_pair's_order": {"agree": 3, "disagree": 0}, "mean_difference": -0.563, "mean_absolute_difference_as_percent_of_the_mean_size": 33.7, "mean_absolute_difference_in_changes_between_members_as_percent_of_their_mean_size": 12.8}}}, {"quantity": "the level +2/0, in eV over the valence edge of GaN", "methods_and_checks": ["Plane-wave PAW DFT, with waves that fade out about a cutoff of 510 eV and end at 561, the one k-point (¼, ¼, ¼) and 0.01 eV of Gaussian smearing. The meta-GGA r²SCAN and the screened hybrid HSE06 each relaxed all the atoms, at a fixed lattice. Each cell is a periodic stack of 200 to 350 atoms or so, and a charge's images are corrected for in a model of layered dielectrics. Each charge has the lowest form that a search found near that site with the charge kept at the defect. Where a level lies outside the stack's gap, one of its charges is only metastable, and may lie several eV over a form that gives its carrier to the bands. A layer's band edges are calculated apart, in the same functional on a k-mesh, and lined up by the potential at its inner atoms. They are the bulk material's, and lack a thin layer's confinement, though a monolayer's are those of the lone sheet. A crystal's have r²SCAN's shift from spin–orbit coupling, which nothing else has, and a glass's lie in the tails of its bands. Against 10 measured levels of dangling bonds at Si and SiC under SiO₂, HSE06 was 0.58 eV off on average (28% of the gap). That failed our check, as it did no better between like cases than predicting no change. On Si its +1/0 levels were on average 0.31 eV too low (28%), and its 0/−1 levels 0.13 eV too high (12%). On SiC those of a C adatom over a second-layer C, which may not be the measured centre, were 2.01 eV too high (62%). On the hollow site, which was tried afterwards, its +1/0 level was 0.43 eV too low (13%), and its 0/−1 level 0.92 eV too high (28%). Against 46 measured levels of main-group defects in bulk crystals, placed in the middle of such stacks' channels, HSE06 gave a value for 43, and was 0.13 eV off on average (7% of the gap). That missed our marks, but beat predicting no change between like cases. Against 24 measured levels of transition metals placed likewise, HSE06 was 0.18 eV off on average (13% of the gap). That passed our check. Against 9 measured levels in insulators, which are less surely assigned, HSE06 gave a value for 7, and was 0.54 eV off on average (8% of the insulator's calculated gap), mostly too low. That missed our marks, but beat predicting no change between like cases. Against 36 measured valence offsets at insulators, HSE06 was 0.73 eV off on average (36% of their size), mostly too low. That missed our marks, but beat predicting no change between like cases. HSE06's isotropic hyperfine couplings were a median of 22% from 9 measured ones. That missed our marks, but beat predicting no change between like cases."], "members": [{"member": "0.8 Å into the amorphous Al₂SiO₅ from interface 1, the Ga face, (0001), of GaN under Al₂SiO₅ (at O160, which was bonded to two Al and one Ga)", "note": "A cell of twice the area moves HSE06's energy of charge +3 by +0.24 eV, +2 by +0.22 eV and +1 by +0.22 eV, so the values aren't converged to better than that.", "HSE06": 1.26, "HISS": 1.57, "TASK": 0.61, "r²SCAN": 0.63}, {"member": "4.8 Å into the amorphous Al₂SiO₅ from interface 1, the Ga face, (0001), of GaN under Al₂SiO₅ (at O248, which was bonded to two Al and one Si)", "note": "In HSE06 these atoms have left their sites in the clean stack, by up to 1.8 Å: in charge +5, +4, +3, +2 and +1, Al208 and O216; in charge 0 and −1, Al174. The energies and levels of such a charge include that rearrangement. In charge +1 the atoms ended in different forms in HSE06 and r²SCAN, so part of their difference is one of structure. In HSE06's charge +5, +4, +2 and +1 the stack has rebonded well beyond the defect, and an atom over 5 Å away has moved by over 1 Å. Its energy and levels include that rearrangement. In HSE06's charge +5 and +4 the defect's rebonding has left Si275 short of a bond, about 4 Å away and 0.9 Å into the amorphous Al₂SiO₅ from interface 2, the N face, (000-1), of GaN under Al₂SiO₅. A carrier on such an atom counts as staying at the defect, but the place given doesn't follow it there. In HSE06's charge +5, +4 and +2 the atoms that have moved or rebonded reach nearly or right across the cell, so that form may need its own periodic images. ", "HSE06": 1.43, "HISS": 1.72, "TASK": 0.71, "r²SCAN": 0.77}], "agreement": {"margin": 0.05, "HISS against HSE06": {"on_each_member's_sign": {"agree": 2, "disagree": 0}, "on_each_pair's_order": {"agree": 1, "disagree": 0}, "mean_difference": 0.3, "mean_absolute_difference_as_percent_of_the_mean_size": 22.3, "mean_absolute_difference_in_changes_between_members_as_percent_of_their_mean_size": 11.8}, "TASK against HSE06": {"on_each_member's_sign": {"agree": 2, "disagree": 0}, "on_each_pair's_order": {"agree": 1, "disagree": 0}, "mean_difference": -0.685, "mean_absolute_difference_as_percent_of_the_mean_size": 50.9, "mean_absolute_difference_in_changes_between_members_as_percent_of_their_mean_size": 41.2}, "r²SCAN against HSE06": {"on_each_member's_sign": {"agree": 2, "disagree": 0}, "on_each_pair's_order": {"agree": 1, "disagree": 0}, "mean_difference": -0.645, "mean_absolute_difference_as_percent_of_the_mean_size": 48.0, "mean_absolute_difference_in_changes_between_members_as_percent_of_their_mean_size": 17.6}}}, {"quantity": "the level +1/0, in eV over the valence edge of GaN", "methods_and_checks": ["Plane-wave PAW DFT, with waves that fade out about a cutoff of 510 eV and end at 561, the one k-point (¼, ¼, ¼) and 0.01 eV of Gaussian smearing. The meta-GGA r²SCAN and the screened hybrid HSE06 each relaxed all the atoms, at a fixed lattice. Each cell is a periodic stack of 200 to 350 atoms or so, and a charge's images are corrected for in a model of layered dielectrics. Each charge has the lowest form that a search found near that site with the charge kept at the defect. Where a level lies outside the stack's gap, one of its charges is only metastable, and may lie several eV over a form that gives its carrier to the bands. A layer's band edges are calculated apart, in the same functional on a k-mesh, and lined up by the potential at its inner atoms. They are the bulk material's, and lack a thin layer's confinement, though a monolayer's are those of the lone sheet. A crystal's have r²SCAN's shift from spin–orbit coupling, which nothing else has, and a glass's lie in the tails of its bands. Against 10 measured levels of dangling bonds at Si and SiC under SiO₂, HSE06 was 0.58 eV off on average (28% of the gap). That failed our check, as it did no better between like cases than predicting no change. On Si its +1/0 levels were on average 0.31 eV too low (28%), and its 0/−1 levels 0.13 eV too high (12%). On SiC those of a C adatom over a second-layer C, which may not be the measured centre, were 2.01 eV too high (62%). On the hollow site, which was tried afterwards, its +1/0 level was 0.43 eV too low (13%), and its 0/−1 level 0.92 eV too high (28%). Against 46 measured levels of main-group defects in bulk crystals, placed in the middle of such stacks' channels, HSE06 gave a value for 43, and was 0.13 eV off on average (7% of the gap). That missed our marks, but beat predicting no change between like cases. Against 24 measured levels of transition metals placed likewise, HSE06 was 0.18 eV off on average (13% of the gap). That passed our check. Against 9 measured levels in insulators, which are less surely assigned, HSE06 gave a value for 7, and was 0.54 eV off on average (8% of the insulator's calculated gap), mostly too low. That missed our marks, but beat predicting no change between like cases. Against 36 measured valence offsets at insulators, HSE06 was 0.73 eV off on average (36% of their size), mostly too low. That missed our marks, but beat predicting no change between like cases. HSE06's isotropic hyperfine couplings were a median of 22% from 9 measured ones. That missed our marks, but beat predicting no change between like cases."], "members": [{"member": "0.8 Å into the amorphous Al₂SiO₅ from interface 1, the Ga face, (0001), of GaN under Al₂SiO₅ (at O160, which was bonded to two Al and one Ga)", "note": "In HSE06 these two charges are never the lowest together. A cell of twice the area moves HSE06's energy of charge +3 by +0.24 eV, +2 by +0.22 eV and +1 by +0.22 eV, so the values aren't converged to better than that.", "HSE06": 0.78, "HISS": 0.92, "TASK": 0.12, "r²SCAN": 0.16}, {"member": "2.5 Å into the amorphous Al₂SiO₅ from interface 1, the Ga face, (0001), of GaN under Al₂SiO₅ (at O228, which was bonded to two Si)", "note": "In HSE06 these two charges are never the lowest together. In HSE06 these atoms have left their sites in the clean stack, by up to 1.6 Å: in charge +3, N276. The energies and levels of such a charge include that rearrangement. In HSE06's charge +3 the stack has rebonded well beyond the defect, and an atom over 5 Å away has moved by over 1 Å. Its energy and levels include that rearrangement. The starts as nitrite, in charge +5, lay too high to count or didn't keep that charge at the defect, in HSE06 too. A cell of twice the area moves HSE06's energy of charge +2 by -0.16 eV, so the values aren't converged to better than that.", "HSE06": 0.99, "HISS": 1.27, "TASK": 0.21, "r²SCAN": 0.24}, {"member": "2.8 Å into the amorphous Al₂SiO₅ from interface 1, the Ga face, (0001), of GaN under Al₂SiO₅ (at O201, which was bonded to one Al and one Si)", "note": "In HSE06 these two charges are never the lowest together. In HSE06 these atoms have left their sites in the clean stack, by up to 3.0 Å: in charge +5 and +4, O247 and Al265; in charge +3 and +2, Al265; in charge −1, Si199. The energies and levels of such a charge include that rearrangement. In HSE06's charge +5, +4, +3 and −1 the stack has rebonded well beyond the defect, and an atom over 5 Å away has moved by over 1 Å. Its energy and levels include that rearrangement. A cell of twice the area moves HSE06's energy of charge +4 by -0.19 eV, +3 by +0.49 eV, +2 by +0.23 eV and −1 by -0.72 eV, so the values aren't converged to better than that. In a cell of twice the area, charge +3 and −1 relaxed to other bonds, which is part of its change there. In HSE06's charge +5 the atoms that have moved or rebonded reach nearly or right across the cell, so that form may need its own periodic images. ", "HSE06": 1.48, "HISS": 1.63, "TASK": 0.66, "r²SCAN": 0.81}, {"member": "4.8 Å into the amorphous Al₂SiO₅ from interface 1, the Ga face, (0001), of GaN under Al₂SiO₅ (at O248, which was bonded to two Al and one Si)", "note": "In HSE06 these two charges are never the lowest together. In HSE06 these atoms have left their sites in the clean stack, by up to 1.8 Å: in charge +5, +4, +3, +2 and +1, Al208 and O216; in charge 0 and −1, Al174. The energies and levels of such a charge include that rearrangement. In charge +1 the atoms ended in different forms in HSE06 and r²SCAN, so part of their difference is one of structure. In HSE06's charge +5, +4, +2 and +1 the stack has rebonded well beyond the defect, and an atom over 5 Å away has moved by over 1 Å. Its energy and levels include that rearrangement. In HSE06's charge +5 and +4 the defect's rebonding has left Si275 short of a bond, about 4 Å away and 0.9 Å into the amorphous Al₂SiO₅ from interface 2, the N face, (000-1), of GaN under Al₂SiO₅. A carrier on such an atom counts as staying at the defect, but the place given doesn't follow it there. In HSE06's charge +5, +4 and +2 the atoms that have moved or rebonded reach nearly or right across the cell, so that form may need its own periodic images. ", "HSE06": 0.51, "HISS": 0.79, "TASK": -0.57, "r²SCAN": -0.36}], "agreement": {"margin": 0.05, "HISS against HSE06": {"on_each_member's_sign": {"agree": 4, "disagree": 0}, "on_each_pair's_order": {"agree": 6, "disagree": 0}, "mean_difference": 0.212, "mean_absolute_difference_as_percent_of_the_mean_size": 22.6, "mean_absolute_difference_in_changes_between_members_as_percent_of_their_mean_size": 17.6}, "TASK against HSE06": {"on_each_member's_sign": {"agree": 3, "disagree": 1}, "on_each_pair's_order": {"agree": 6, "disagree": 0}, "mean_difference": -0.835, "mean_absolute_difference_as_percent_of_the_mean_size": 88.8, "mean_absolute_difference_in_changes_between_members_as_percent_of_their_mean_size": 41.7}, "r²SCAN against HSE06": {"on_each_member's_sign": {"agree": 3, "disagree": 1}, "on_each_pair's_order": {"agree": 6, "disagree": 0}, "mean_difference": -0.728, "mean_absolute_difference_as_percent_of_the_mean_size": 77.4, "mean_absolute_difference_in_changes_between_members_as_percent_of_their_mean_size": 26.6}}}, {"quantity": "the level 0/−1, in eV over the valence edge of GaN", "methods_and_checks": ["Plane-wave PAW DFT, with waves that fade out about a cutoff of 510 eV and end at 561, the one k-point (¼, ¼, ¼) and 0.01 eV of Gaussian smearing. The meta-GGA r²SCAN and the screened hybrid HSE06 each relaxed all the atoms, at a fixed lattice. Each cell is a periodic stack of 200 to 350 atoms or so, and a charge's images are corrected for in a model of layered dielectrics. Each charge has the lowest form that a search found near that site with the charge kept at the defect. Where a level lies outside the stack's gap, one of its charges is only metastable, and may lie several eV over a form that gives its carrier to the bands. A layer's band edges are calculated apart, in the same functional on a k-mesh, and lined up by the potential at its inner atoms. They are the bulk material's, and lack a thin layer's confinement, though a monolayer's are those of the lone sheet. A crystal's have r²SCAN's shift from spin–orbit coupling, which nothing else has, and a glass's lie in the tails of its bands. Against 10 measured levels of dangling bonds at Si and SiC under SiO₂, HSE06 was 0.58 eV off on average (28% of the gap). That failed our check, as it did no better between like cases than predicting no change. On Si its +1/0 levels were on average 0.31 eV too low (28%), and its 0/−1 levels 0.13 eV too high (12%). On SiC those of a C adatom over a second-layer C, which may not be the measured centre, were 2.01 eV too high (62%). On the hollow site, which was tried afterwards, its +1/0 level was 0.43 eV too low (13%), and its 0/−1 level 0.92 eV too high (28%). Against 46 measured levels of main-group defects in bulk crystals, placed in the middle of such stacks' channels, HSE06 gave a value for 43, and was 0.13 eV off on average (7% of the gap). That missed our marks, but beat predicting no change between like cases. Against 24 measured levels of transition metals placed likewise, HSE06 was 0.18 eV off on average (13% of the gap). That passed our check. Against 9 measured levels in insulators, which are less surely assigned, HSE06 gave a value for 7, and was 0.54 eV off on average (8% of the insulator's calculated gap), mostly too low. That missed our marks, but beat predicting no change between like cases. Against 36 measured valence offsets at insulators, HSE06 was 0.73 eV off on average (36% of their size), mostly too low. That missed our marks, but beat predicting no change between like cases. HSE06's isotropic hyperfine couplings were a median of 22% from 9 measured ones. That missed our marks, but beat predicting no change between like cases."], "members": [{"member": "0.8 Å into the amorphous Al₂SiO₅ from interface 1, the Ga face, (0001), of GaN under Al₂SiO₅ (at O160, which was bonded to two Al and one Ga)", "note": "A cell of twice the area moves HSE06's energy of charge +3 by +0.24 eV, +2 by +0.22 eV and +1 by +0.22 eV, so the values aren't converged to better than that.", "HSE06": 2.15, "HISS": 2.65, "TASK": 1.67, "r²SCAN": 1.63}, {"member": "2.5 Å into the amorphous Al₂SiO₅ from interface 1, the Ga face, (0001), of GaN under Al₂SiO₅ (at O228, which was bonded to two Si)", "note": "In HSE06 these two charges are never the lowest together. In HSE06 these atoms have left their sites in the clean stack, by up to 1.6 Å: in charge +3, N276. The energies and levels of such a charge include that rearrangement. In HSE06's charge +3 the stack has rebonded well beyond the defect, and an atom over 5 Å away has moved by over 1 Å. Its energy and levels include that rearrangement. The starts as nitrite, in charge +5, lay too high to count or didn't keep that charge at the defect, in HSE06 too. A cell of twice the area moves HSE06's energy of charge +2 by -0.16 eV, so the values aren't converged to better than that.", "HSE06": 0.78, "HISS": 1.06, "TASK": 0.66, "r²SCAN": 0.46}, {"member": "2.8 Å into the amorphous Al₂SiO₅ from interface 1, the Ga face, (0001), of GaN under Al₂SiO₅ (at O201, which was bonded to one Al and one Si)", "note": "In HSE06 these two charges are never the lowest together. In HSE06 these atoms have left their sites in the clean stack, by up to 3.0 Å: in charge +5 and +4, O247 and Al265; in charge +3 and +2, Al265; in charge −1, Si199. The energies and levels of such a charge include that rearrangement. In HSE06's charge +5, +4, +3 and −1 the stack has rebonded well beyond the defect, and an atom over 5 Å away has moved by over 1 Å. Its energy and levels include that rearrangement. A cell of twice the area moves HSE06's energy of charge +4 by -0.19 eV, +3 by +0.49 eV, +2 by +0.23 eV and −1 by -0.72 eV, so the values aren't converged to better than that. In a cell of twice the area, charge +3 and −1 relaxed to other bonds, which is part of its change there. In HSE06's charge +5 the atoms that have moved or rebonded reach nearly or right across the cell, so that form may need its own periodic images. ", "HSE06": 1.1, "HISS": 1.48, "TASK": 0.48, "r²SCAN": 0.56}, {"member": "4.8 Å into the amorphous Al₂SiO₅ from interface 1, the Ga face, (0001), of GaN under Al₂SiO₅ (at O248, which was bonded to two Al and one Si)", "note": "In HSE06 these atoms have left their sites in the clean stack, by up to 1.8 Å: in charge +5, +4, +3, +2 and +1, Al208 and O216; in charge 0 and −1, Al174. The energies and levels of such a charge include that rearrangement. In charge +1 the atoms ended in different forms in HSE06 and r²SCAN, so part of their difference is one of structure. In HSE06's charge +5, +4, +2 and +1 the stack has rebonded well beyond the defect, and an atom over 5 Å away has moved by over 1 Å. Its energy and levels include that rearrangement. In HSE06's charge +5 and +4 the defect's rebonding has left Si275 short of a bond, about 4 Å away and 0.9 Å into the amorphous Al₂SiO₅ from interface 2, the N face, (000-1), of GaN under Al₂SiO₅. A carrier on such an atom counts as staying at the defect, but the place given doesn't follow it there. In HSE06's charge +5, +4 and +2 the atoms that have moved or rebonded reach nearly or right across the cell, so that form may need its own periodic images. ", "HSE06": 1.62, "HISS": 2.06, "TASK": 1.13, "r²SCAN": 1.12}], "agreement": {"margin": 0.05, "HISS against HSE06": {"on_each_member's_sign": {"agree": 4, "disagree": 0}, "on_each_pair's_order": {"agree": 6, "disagree": 0}, "mean_difference": 0.4, "mean_absolute_difference_as_percent_of_the_mean_size": 28.3, "mean_absolute_difference_in_changes_between_members_as_percent_of_their_mean_size": 15.6}, "TASK against HSE06": {"on_each_member's_sign": {"agree": 4, "disagree": 0}, "on_each_pair's_order": {"agree": 5, "disagree": 1}, "mean_difference": -0.428, "mean_absolute_difference_as_percent_of_the_mean_size": 30.3, "mean_absolute_difference_in_changes_between_members_as_percent_of_their_mean_size": 32.6}, "r²SCAN against HSE06": {"on_each_member's_sign": {"agree": 4, "disagree": 0}, "on_each_pair's_order": {"agree": 6, "disagree": 0}, "mean_difference": -0.47, "mean_absolute_difference_as_percent_of_the_mean_size": 33.3, "mean_absolute_difference_in_changes_between_members_as_percent_of_their_mean_size": 14.7}}}, {"quantity": "the formation energy of charge +3, in eV, with atoms exchanged with their elements and the Fermi level at the valence edge of GaN", "methods_and_checks": ["Plane-wave PAW DFT, with waves that fade out about a cutoff of 510 eV and end at 561, the one k-point (¼, ¼, ¼) and 0.01 eV of Gaussian smearing. The meta-GGA r²SCAN and the screened hybrid HSE06 each relaxed all the atoms, at a fixed lattice. Each cell is a periodic stack of 200 to 350 atoms or so, and a charge's images are corrected for in a model of layered dielectrics. Each charge has the lowest form that a search found near that site with the charge kept at the defect. Where a level lies outside the stack's gap, one of its charges is only metastable, and may lie several eV over a form that gives its carrier to the bands. A layer's band edges are calculated apart, in the same functional on a k-mesh, and lined up by the potential at its inner atoms. They are the bulk material's, and lack a thin layer's confinement, though a monolayer's are those of the lone sheet. A crystal's have r²SCAN's shift from spin–orbit coupling, which nothing else has, and a glass's lie in the tails of its bands. Against 10 measured levels of dangling bonds at Si and SiC under SiO₂, HSE06 was 0.58 eV off on average (28% of the gap). That failed our check, as it did no better between like cases than predicting no change. On Si its +1/0 levels were on average 0.31 eV too low (28%), and its 0/−1 levels 0.13 eV too high (12%). On SiC those of a C adatom over a second-layer C, which may not be the measured centre, were 2.01 eV too high (62%). On the hollow site, which was tried afterwards, its +1/0 level was 0.43 eV too low (13%), and its 0/−1 level 0.92 eV too high (28%). Against 46 measured levels of main-group defects in bulk crystals, placed in the middle of such stacks' channels, HSE06 gave a value for 43, and was 0.13 eV off on average (7% of the gap). That missed our marks, but beat predicting no change between like cases. Against 24 measured levels of transition metals placed likewise, HSE06 was 0.18 eV off on average (13% of the gap). That passed our check. Against 9 measured levels in insulators, which are less surely assigned, HSE06 gave a value for 7, and was 0.54 eV off on average (8% of the insulator's calculated gap), mostly too low. That missed our marks, but beat predicting no change between like cases. Against 36 measured valence offsets at insulators, HSE06 was 0.73 eV off on average (36% of their size), mostly too low. That missed our marks, but beat predicting no change between like cases. HSE06's isotropic hyperfine couplings were a median of 22% from 9 measured ones. That missed our marks, but beat predicting no change between like cases."], "members": [{"member": "0.8 Å into the amorphous Al₂SiO₅ from interface 1, the Ga face, (0001), of GaN under Al₂SiO₅ (at O160, which was bonded to two Al and one Ga)", "note": "A cell of twice the area moves HSE06's energy of charge +3 by +0.24 eV, +2 by +0.22 eV and +1 by +0.22 eV, so the values aren't converged to better than that.", "HSE06": 2.68, "HISS": 1.81}, {"member": "2.5 Å into the amorphous Al₂SiO₅ from interface 1, the Ga face, (0001), of GaN under Al₂SiO₅ (at O228, which was bonded to two Si)", "note": "In HSE06 these atoms have left their sites in the clean stack, by up to 1.6 Å: in charge +3, N276. The energies and levels of such a charge include that rearrangement. In HSE06's charge +3 the stack has rebonded well beyond the defect, and an atom over 5 Å away has moved by over 1 Å. Its energy and levels include that rearrangement. The starts as nitrite, in charge +5, lay too high to count or didn't keep that charge at the defect, in HSE06 too. A cell of twice the area moves HSE06's energy of charge +2 by -0.16 eV, so the values aren't converged to better than that.", "HSE06": 4.9, "HISS": 4.13}, {"member": "2.8 Å into the amorphous Al₂SiO₅ from interface 1, the Ga face, (0001), of GaN under Al₂SiO₅ (at O201, which was bonded to one Al and one Si)", "note": "In HSE06 these atoms have left their sites in the clean stack, by up to 3.0 Å: in charge +5 and +4, O247 and Al265; in charge +3 and +2, Al265; in charge −1, Si199. The energies and levels of such a charge include that rearrangement. In HSE06's charge +5, +4, +3 and −1 the stack has rebonded well beyond the defect, and an atom over 5 Å away has moved by over 1 Å. Its energy and levels include that rearrangement. A cell of twice the area moves HSE06's energy of charge +4 by -0.19 eV, +3 by +0.49 eV, +2 by +0.23 eV and −1 by -0.72 eV, so the values aren't converged to better than that. In a cell of twice the area, charge +3 and −1 relaxed to other bonds, which is part of its change there. In HSE06's charge +5 the atoms that have moved or rebonded reach nearly or right across the cell, so that form may need its own periodic images. ", "HSE06": 3.04, "HISS": 2.49}, {"member": "4.8 Å into the amorphous Al₂SiO₅ from interface 1, the Ga face, (0001), of GaN under Al₂SiO₅ (at O248, which was bonded to two Al and one Si)", "note": "In HSE06 these atoms have left their sites in the clean stack, by up to 1.8 Å: in charge +5, +4, +3, +2 and +1, Al208 and O216; in charge 0 and −1, Al174. The energies and levels of such a charge include that rearrangement. In charge +1 the atoms ended in different forms in HSE06 and r²SCAN, so part of their difference is one of structure. In HSE06's charge +5, +4, +2 and +1 the stack has rebonded well beyond the defect, and an atom over 5 Å away has moved by over 1 Å. Its energy and levels include that rearrangement. In HSE06's charge +5 and +4 the defect's rebonding has left Si275 short of a bond, about 4 Å away and 0.9 Å into the amorphous Al₂SiO₅ from interface 2, the N face, (000-1), of GaN under Al₂SiO₅. A carrier on such an atom counts as staying at the defect, but the place given doesn't follow it there. In HSE06's charge +5, +4 and +2 the atoms that have moved or rebonded reach nearly or right across the cell, so that form may need its own periodic images. ", "HSE06": 1.46, "HISS": 0.69, "r²SCAN": 3.32}], "agreement": {"margin": 0.05, "all methods": {"on_each_member's_sign": {"agree": 4, "disagree": 0}, "on_each_pair's_order": {"agree": 6, "disagree": 0}}, "HISS against HSE06": {"on_each_member's_sign": {"agree": 4, "disagree": 0}, "on_each_pair's_order": {"agree": 6, "disagree": 0}, "mean_difference": -0.74, "mean_absolute_difference_as_percent_of_the_mean_size": 24.5, "mean_absolute_difference_in_changes_between_members_as_percent_of_their_mean_size": 9.0}}}, {"quantity": "the formation energy of charge +2, in eV, with atoms exchanged with their elements and the Fermi level at the valence edge of GaN", "methods_and_checks": ["Plane-wave PAW DFT, with waves that fade out about a cutoff of 510 eV and end at 561, the one k-point (¼, ¼, ¼) and 0.01 eV of Gaussian smearing. The meta-GGA r²SCAN and the screened hybrid HSE06 each relaxed all the atoms, at a fixed lattice. Each cell is a periodic stack of 200 to 350 atoms or so, and a charge's images are corrected for in a model of layered dielectrics. Each charge has the lowest form that a search found near that site with the charge kept at the defect. Where a level lies outside the stack's gap, one of its charges is only metastable, and may lie several eV over a form that gives its carrier to the bands. A layer's band edges are calculated apart, in the same functional on a k-mesh, and lined up by the potential at its inner atoms. They are the bulk material's, and lack a thin layer's confinement, though a monolayer's are those of the lone sheet. A crystal's have r²SCAN's shift from spin–orbit coupling, which nothing else has, and a glass's lie in the tails of its bands. Against 10 measured levels of dangling bonds at Si and SiC under SiO₂, HSE06 was 0.58 eV off on average (28% of the gap). That failed our check, as it did no better between like cases than predicting no change. On Si its +1/0 levels were on average 0.31 eV too low (28%), and its 0/−1 levels 0.13 eV too high (12%). On SiC those of a C adatom over a second-layer C, which may not be the measured centre, were 2.01 eV too high (62%). On the hollow site, which was tried afterwards, its +1/0 level was 0.43 eV too low (13%), and its 0/−1 level 0.92 eV too high (28%). Against 46 measured levels of main-group defects in bulk crystals, placed in the middle of such stacks' channels, HSE06 gave a value for 43, and was 0.13 eV off on average (7% of the gap). That missed our marks, but beat predicting no change between like cases. Against 24 measured levels of transition metals placed likewise, HSE06 was 0.18 eV off on average (13% of the gap). That passed our check. Against 9 measured levels in insulators, which are less surely assigned, HSE06 gave a value for 7, and was 0.54 eV off on average (8% of the insulator's calculated gap), mostly too low. That missed our marks, but beat predicting no change between like cases. Against 36 measured valence offsets at insulators, HSE06 was 0.73 eV off on average (36% of their size), mostly too low. That missed our marks, but beat predicting no change between like cases. HSE06's isotropic hyperfine couplings were a median of 22% from 9 measured ones. That missed our marks, but beat predicting no change between like cases."], "members": [{"member": "0.8 Å into the amorphous Al₂SiO₅ from interface 1, the Ga face, (0001), of GaN under Al₂SiO₅ (at O160, which was bonded to two Al and one Ga)", "note": "A cell of twice the area moves HSE06's energy of charge +3 by +0.24 eV, +2 by +0.22 eV and +1 by +0.22 eV, so the values aren't converged to better than that.", "HSE06": 2.46, "HISS": 1.9, "r²SCAN": 3.67}, {"member": "2.5 Å into the amorphous Al₂SiO₅ from interface 1, the Ga face, (0001), of GaN under Al₂SiO₅ (at O228, which was bonded to two Si)", "note": "In HSE06 these atoms have left their sites in the clean stack, by up to 1.6 Å: in charge +3, N276. The energies and levels of such a charge include that rearrangement. In HSE06's charge +3 the stack has rebonded well beyond the defect, and an atom over 5 Å away has moved by over 1 Å. Its energy and levels include that rearrangement. The starts as nitrite, in charge +5, lay too high to count or didn't keep that charge at the defect, in HSE06 too. A cell of twice the area moves HSE06's energy of charge +2 by -0.16 eV, so the values aren't converged to better than that.", "HSE06": 3.99, "HISS": 3.44}, {"member": "2.8 Å into the amorphous Al₂SiO₅ from interface 1, the Ga face, (0001), of GaN under Al₂SiO₅ (at O201, which was bonded to one Al and one Si)", "note": "In HSE06 these atoms have left their sites in the clean stack, by up to 3.0 Å: in charge +5 and +4, O247 and Al265; in charge +3 and +2, Al265; in charge −1, Si199. The energies and levels of such a charge include that rearrangement. In HSE06's charge +5, +4, +3 and −1 the stack has rebonded well beyond the defect, and an atom over 5 Å away has moved by over 1 Å. Its energy and levels include that rearrangement. A cell of twice the area moves HSE06's energy of charge +4 by -0.19 eV, +3 by +0.49 eV, +2 by +0.23 eV and −1 by -0.72 eV, so the values aren't converged to better than that. In a cell of twice the area, charge +3 and −1 relaxed to other bonds, which is part of its change there. In HSE06's charge +5 the atoms that have moved or rebonded reach nearly or right across the cell, so that form may need its own periodic images. ", "HSE06": 2.9, "HISS": 2.45, "r²SCAN": 4.1}, {"member": "4.8 Å into the amorphous Al₂SiO₅ from interface 1, the Ga face, (0001), of GaN under Al₂SiO₅ (at O248, which was bonded to two Al and one Si)", "note": "In HSE06 these atoms have left their sites in the clean stack, by up to 1.8 Å: in charge +5, +4, +3, +2 and +1, Al208 and O216; in charge 0 and −1, Al174. The energies and levels of such a charge include that rearrangement. In charge +1 the atoms ended in different forms in HSE06 and r²SCAN, so part of their difference is one of structure. In HSE06's charge +5, +4, +2 and +1 the stack has rebonded well beyond the defect, and an atom over 5 Å away has moved by over 1 Å. Its energy and levels include that rearrangement. In HSE06's charge +5 and +4 the defect's rebonding has left Si275 short of a bond, about 4 Å away and 0.9 Å into the amorphous Al₂SiO₅ from interface 2, the N face, (000-1), of GaN under Al₂SiO₅. A carrier on such an atom counts as staying at the defect, but the place given doesn't follow it there. In HSE06's charge +5, +4 and +2 the atoms that have moved or rebonded reach nearly or right across the cell, so that form may need its own periodic images. ", "HSE06": 1.69, "HISS": 1.22, "r²SCAN": 3.05}], "agreement": {"margin": 0.05, "all methods": {"on_each_member's_sign": {"agree": 4, "disagree": 0}, "on_each_pair's_order": {"agree": 6, "disagree": 0}}, "HISS against HSE06": {"on_each_member's_sign": {"agree": 4, "disagree": 0}, "on_each_pair's_order": {"agree": 6, "disagree": 0}, "mean_difference": -0.508, "mean_absolute_difference_as_percent_of_the_mean_size": 18.4, "mean_absolute_difference_in_changes_between_members_as_percent_of_their_mean_size": 5.6}, "r²SCAN against HSE06": {"on_each_member's_sign": {"agree": 3, "disagree": 0}, "on_each_pair's_order": {"agree": 3, "disagree": 0}, "mean_difference": 1.26, "mean_absolute_difference_as_percent_of_the_mean_size": 53.5, "mean_absolute_difference_in_changes_between_members_as_percent_of_their_mean_size": 13.2}}}, {"quantity": "the formation energy of charge +1, in eV, with atoms exchanged with their elements and the Fermi level at the valence edge of GaN", "methods_and_checks": ["Plane-wave PAW DFT, with waves that fade out about a cutoff of 510 eV and end at 561, the one k-point (¼, ¼, ¼) and 0.01 eV of Gaussian smearing. The meta-GGA r²SCAN and the screened hybrid HSE06 each relaxed all the atoms, at a fixed lattice. Each cell is a periodic stack of 200 to 350 atoms or so, and a charge's images are corrected for in a model of layered dielectrics. Each charge has the lowest form that a search found near that site with the charge kept at the defect. Where a level lies outside the stack's gap, one of its charges is only metastable, and may lie several eV over a form that gives its carrier to the bands. A layer's band edges are calculated apart, in the same functional on a k-mesh, and lined up by the potential at its inner atoms. They are the bulk material's, and lack a thin layer's confinement, though a monolayer's are those of the lone sheet. A crystal's have r²SCAN's shift from spin–orbit coupling, which nothing else has, and a glass's lie in the tails of its bands. Against 10 measured levels of dangling bonds at Si and SiC under SiO₂, HSE06 was 0.58 eV off on average (28% of the gap). That failed our check, as it did no better between like cases than predicting no change. On Si its +1/0 levels were on average 0.31 eV too low (28%), and its 0/−1 levels 0.13 eV too high (12%). On SiC those of a C adatom over a second-layer C, which may not be the measured centre, were 2.01 eV too high (62%). On the hollow site, which was tried afterwards, its +1/0 level was 0.43 eV too low (13%), and its 0/−1 level 0.92 eV too high (28%). Against 46 measured levels of main-group defects in bulk crystals, placed in the middle of such stacks' channels, HSE06 gave a value for 43, and was 0.13 eV off on average (7% of the gap). That missed our marks, but beat predicting no change between like cases. Against 24 measured levels of transition metals placed likewise, HSE06 was 0.18 eV off on average (13% of the gap). That passed our check. Against 9 measured levels in insulators, which are less surely assigned, HSE06 gave a value for 7, and was 0.54 eV off on average (8% of the insulator's calculated gap), mostly too low. That missed our marks, but beat predicting no change between like cases. Against 36 measured valence offsets at insulators, HSE06 was 0.73 eV off on average (36% of their size), mostly too low. That missed our marks, but beat predicting no change between like cases. HSE06's isotropic hyperfine couplings were a median of 22% from 9 measured ones. That missed our marks, but beat predicting no change between like cases."], "members": [{"member": "0.8 Å into the amorphous Al₂SiO₅ from interface 1, the Ga face, (0001), of GaN under Al₂SiO₅ (at O160, which was bonded to two Al and one Ga)", "note": "A cell of twice the area moves HSE06's energy of charge +3 by +0.24 eV, +2 by +0.22 eV and +1 by +0.22 eV, so the values aren't converged to better than that.", "HSE06": 4.19, "HISS": 4.13, "r²SCAN": 4.77}, {"member": "2.5 Å into the amorphous Al₂SiO₅ from interface 1, the Ga face, (0001), of GaN under Al₂SiO₅ (at O228, which was bonded to two Si)", "note": "In HSE06 these atoms have left their sites in the clean stack, by up to 1.6 Å: in charge +3, N276. The energies and levels of such a charge include that rearrangement. In HSE06's charge +3 the stack has rebonded well beyond the defect, and an atom over 5 Å away has moved by over 1 Å. Its energy and levels include that rearrangement. The starts as nitrite, in charge +5, lay too high to count or didn't keep that charge at the defect, in HSE06 too. A cell of twice the area moves HSE06's energy of charge +2 by -0.16 eV, so the values aren't converged to better than that.", "HSE06": 3.96, "HISS": 3.83, "r²SCAN": 4.59}, {"member": "2.8 Å into the amorphous Al₂SiO₅ from interface 1, the Ga face, (0001), of GaN under Al₂SiO₅ (at O201, which was bonded to one Al and one Si)", "note": "In HSE06 these atoms have left their sites in the clean stack, by up to 3.0 Å: in charge +5 and +4, O247 and Al265; in charge +3 and +2, Al265; in charge −1, Si199. The energies and levels of such a charge include that rearrangement. In HSE06's charge +5, +4, +3 and −1 the stack has rebonded well beyond the defect, and an atom over 5 Å away has moved by over 1 Å. Its energy and levels include that rearrangement. A cell of twice the area moves HSE06's energy of charge +4 by -0.19 eV, +3 by +0.49 eV, +2 by +0.23 eV and −1 by -0.72 eV, so the values aren't converged to better than that. In a cell of twice the area, charge +3 and −1 relaxed to other bonds, which is part of its change there. In HSE06's charge +5 the atoms that have moved or rebonded reach nearly or right across the cell, so that form may need its own periodic images. ", "HSE06": 3.84, "HISS": 3.79, "r²SCAN": 4.43}, {"member": "4.8 Å into the amorphous Al₂SiO₅ from interface 1, the Ga face, (0001), of GaN under Al₂SiO₅ (at O248, which was bonded to two Al and one Si)", "note": "In HSE06 these atoms have left their sites in the clean stack, by up to 1.8 Å: in charge +5, +4, +3, +2 and +1, Al208 and O216; in charge 0 and −1, Al174. The energies and levels of such a charge include that rearrangement. In charge +1 the atoms ended in different forms in HSE06 and r²SCAN, so part of their difference is one of structure. In HSE06's charge +5, +4, +2 and +1 the stack has rebonded well beyond the defect, and an atom over 5 Å away has moved by over 1 Å. Its energy and levels include that rearrangement. In HSE06's charge +5 and +4 the defect's rebonding has left Si275 short of a bond, about 4 Å away and 0.9 Å into the amorphous Al₂SiO₅ from interface 2, the N face, (000-1), of GaN under Al₂SiO₅. A carrier on such an atom counts as staying at the defect, but the place given doesn't follow it there. In HSE06's charge +5, +4 and +2 the atoms that have moved or rebonded reach nearly or right across the cell, so that form may need its own periodic images. ", "HSE06": 4.04, "HISS": 3.88, "r²SCAN": 4.95}], "agreement": {"margin": 0.05, "all methods": {"on_each_member's_sign": {"agree": 4, "disagree": 0}, "on_each_pair's_order": {"agree": 3, "disagree": 1, "too_close_to_tell": 2}}, "HISS against HSE06": {"on_each_member's_sign": {"agree": 4, "disagree": 0}, "on_each_pair's_order": {"agree": 4, "disagree": 0, "too_close_to_tell": 2}, "mean_difference": -0.1, "mean_absolute_difference_as_percent_of_the_mean_size": 2.5, "mean_absolute_difference_in_changes_between_members_as_percent_of_their_mean_size": 35.4}, "r²SCAN against HSE06": {"on_each_member's_sign": {"agree": 4, "disagree": 0}, "on_each_pair's_order": {"agree": 5, "disagree": 1}, "mean_difference": 0.677, "mean_absolute_difference_as_percent_of_the_mean_size": 16.9, "mean_absolute_difference_in_changes_between_members_as_percent_of_their_mean_size": 91.2}}}, {"quantity": "the formation energy of charge 0, in eV, with atoms exchanged with their elements", "methods_and_checks": ["Plane-wave PAW DFT, with waves that fade out about a cutoff of 510 eV and end at 561, the one k-point (¼, ¼, ¼) and 0.01 eV of Gaussian smearing. The meta-GGA r²SCAN and the screened hybrid HSE06 each relaxed all the atoms, at a fixed lattice. Each cell is a periodic stack of 200 to 350 atoms or so, and a charge's images are corrected for in a model of layered dielectrics. Each charge has the lowest form that a search found near that site with the charge kept at the defect. Where a level lies outside the stack's gap, one of its charges is only metastable, and may lie several eV over a form that gives its carrier to the bands. A layer's band edges are calculated apart, in the same functional on a k-mesh, and lined up by the potential at its inner atoms. They are the bulk material's, and lack a thin layer's confinement, though a monolayer's are those of the lone sheet. A crystal's have r²SCAN's shift from spin–orbit coupling, which nothing else has, and a glass's lie in the tails of its bands. Against 10 measured levels of dangling bonds at Si and SiC under SiO₂, HSE06 was 0.58 eV off on average (28% of the gap). That failed our check, as it did no better between like cases than predicting no change. On Si its +1/0 levels were on average 0.31 eV too low (28%), and its 0/−1 levels 0.13 eV too high (12%). On SiC those of a C adatom over a second-layer C, which may not be the measured centre, were 2.01 eV too high (62%). On the hollow site, which was tried afterwards, its +1/0 level was 0.43 eV too low (13%), and its 0/−1 level 0.92 eV too high (28%). Against 46 measured levels of main-group defects in bulk crystals, placed in the middle of such stacks' channels, HSE06 gave a value for 43, and was 0.13 eV off on average (7% of the gap). That missed our marks, but beat predicting no change between like cases. Against 24 measured levels of transition metals placed likewise, HSE06 was 0.18 eV off on average (13% of the gap). That passed our check. Against 9 measured levels in insulators, which are less surely assigned, HSE06 gave a value for 7, and was 0.54 eV off on average (8% of the insulator's calculated gap), mostly too low. That missed our marks, but beat predicting no change between like cases. Against 36 measured valence offsets at insulators, HSE06 was 0.73 eV off on average (36% of their size), mostly too low. That missed our marks, but beat predicting no change between like cases. HSE06's isotropic hyperfine couplings were a median of 22% from 9 measured ones. That missed our marks, but beat predicting no change between like cases."], "members": [{"member": "0.8 Å into the amorphous Al₂SiO₅ from interface 1, the Ga face, (0001), of GaN under Al₂SiO₅ (at O160, which was bonded to two Al and one Ga)", "note": "A cell of twice the area moves HSE06's energy of charge +3 by +0.24 eV, +2 by +0.22 eV and +1 by +0.22 eV, so the values aren't converged to better than that.", "HSE06": 4.97, "HISS": 5.05, "r²SCAN": 4.93}, {"member": "2.5 Å into the amorphous Al₂SiO₅ from interface 1, the Ga face, (0001), of GaN under Al₂SiO₅ (at O228, which was bonded to two Si)", "note": "In HSE06 these atoms have left their sites in the clean stack, by up to 1.6 Å: in charge +3, N276. The energies and levels of such a charge include that rearrangement. In HSE06's charge +3 the stack has rebonded well beyond the defect, and an atom over 5 Å away has moved by over 1 Å. Its energy and levels include that rearrangement. The starts as nitrite, in charge +5, lay too high to count or didn't keep that charge at the defect, in HSE06 too. A cell of twice the area moves HSE06's energy of charge +2 by -0.16 eV, so the values aren't converged to better than that.", "HSE06": 4.95, "HISS": 5.09, "r²SCAN": 4.84}, {"member": "2.8 Å into the amorphous Al₂SiO₅ from interface 1, the Ga face, (0001), of GaN under Al₂SiO₅ (at O201, which was bonded to one Al and one Si)", "note": "In HSE06 these atoms have left their sites in the clean stack, by up to 3.0 Å: in charge +5 and +4, O247 and Al265; in charge +3 and +2, Al265; in charge −1, Si199. The energies and levels of such a charge include that rearrangement. In HSE06's charge +5, +4, +3 and −1 the stack has rebonded well beyond the defect, and an atom over 5 Å away has moved by over 1 Å. Its energy and levels include that rearrangement. A cell of twice the area moves HSE06's energy of charge +4 by -0.19 eV, +3 by +0.49 eV, +2 by +0.23 eV and −1 by -0.72 eV, so the values aren't converged to better than that. In a cell of twice the area, charge +3 and −1 relaxed to other bonds, which is part of its change there. In HSE06's charge +5 the atoms that have moved or rebonded reach nearly or right across the cell, so that form may need its own periodic images. ", "HSE06": 5.33, "HISS": 5.42, "r²SCAN": 5.25}, {"member": "4.8 Å into the amorphous Al₂SiO₅ from interface 1, the Ga face, (0001), of GaN under Al₂SiO₅ (at O248, which was bonded to two Al and one Si)", "note": "In HSE06 these atoms have left their sites in the clean stack, by up to 1.8 Å: in charge +5, +4, +3, +2 and +1, Al208 and O216; in charge 0 and −1, Al174. The energies and levels of such a charge include that rearrangement. In charge +1 the atoms ended in different forms in HSE06 and r²SCAN, so part of their difference is one of structure. In HSE06's charge +5, +4, +2 and +1 the stack has rebonded well beyond the defect, and an atom over 5 Å away has moved by over 1 Å. Its energy and levels include that rearrangement. In HSE06's charge +5 and +4 the defect's rebonding has left Si275 short of a bond, about 4 Å away and 0.9 Å into the amorphous Al₂SiO₅ from interface 2, the N face, (000-1), of GaN under Al₂SiO₅. A carrier on such an atom counts as staying at the defect, but the place given doesn't follow it there. In HSE06's charge +5, +4 and +2 the atoms that have moved or rebonded reach nearly or right across the cell, so that form may need its own periodic images. ", "HSE06": 4.55, "HISS": 4.67, "r²SCAN": 4.59}], "agreement": {"margin": 0.05, "all methods": {"on_each_member's_sign": {"agree": 4, "disagree": 0}, "on_each_pair's_order": {"agree": 5, "disagree": 0, "too_close_to_tell": 1}}, "HISS against HSE06": {"on_each_member's_sign": {"agree": 4, "disagree": 0}, "on_each_pair's_order": {"agree": 5, "disagree": 0, "too_close_to_tell": 1}, "mean_difference": 0.107, "mean_absolute_difference_as_percent_of_the_mean_size": 2.2, "mean_absolute_difference_in_changes_between_members_as_percent_of_their_mean_size": 8.9}, "r²SCAN against HSE06": {"on_each_member's_sign": {"agree": 4, "disagree": 0}, "on_each_pair's_order": {"agree": 5, "disagree": 0, "too_close_to_tell": 1}, "mean_difference": -0.0475, "mean_absolute_difference_as_percent_of_the_mean_size": 1.4, "mean_absolute_difference_in_changes_between_members_as_percent_of_their_mean_size": 20.8}}}, {"quantity": "the formation energy of charge −1, in eV, with atoms exchanged with their elements and the Fermi level at the valence edge of GaN", "methods_and_checks": ["Plane-wave PAW DFT, with waves that fade out about a cutoff of 510 eV and end at 561, the one k-point (¼, ¼, ¼) and 0.01 eV of Gaussian smearing. The meta-GGA r²SCAN and the screened hybrid HSE06 each relaxed all the atoms, at a fixed lattice. Each cell is a periodic stack of 200 to 350 atoms or so, and a charge's images are corrected for in a model of layered dielectrics. Each charge has the lowest form that a search found near that site with the charge kept at the defect. Where a level lies outside the stack's gap, one of its charges is only metastable, and may lie several eV over a form that gives its carrier to the bands. A layer's band edges are calculated apart, in the same functional on a k-mesh, and lined up by the potential at its inner atoms. They are the bulk material's, and lack a thin layer's confinement, though a monolayer's are those of the lone sheet. A crystal's have r²SCAN's shift from spin–orbit coupling, which nothing else has, and a glass's lie in the tails of its bands. Against 10 measured levels of dangling bonds at Si and SiC under SiO₂, HSE06 was 0.58 eV off on average (28% of the gap). That failed our check, as it did no better between like cases than predicting no change. On Si its +1/0 levels were on average 0.31 eV too low (28%), and its 0/−1 levels 0.13 eV too high (12%). On SiC those of a C adatom over a second-layer C, which may not be the measured centre, were 2.01 eV too high (62%). On the hollow site, which was tried afterwards, its +1/0 level was 0.43 eV too low (13%), and its 0/−1 level 0.92 eV too high (28%). Against 46 measured levels of main-group defects in bulk crystals, placed in the middle of such stacks' channels, HSE06 gave a value for 43, and was 0.13 eV off on average (7% of the gap). That missed our marks, but beat predicting no change between like cases. Against 24 measured levels of transition metals placed likewise, HSE06 was 0.18 eV off on average (13% of the gap). That passed our check. Against 9 measured levels in insulators, which are less surely assigned, HSE06 gave a value for 7, and was 0.54 eV off on average (8% of the insulator's calculated gap), mostly too low. That missed our marks, but beat predicting no change between like cases. Against 36 measured valence offsets at insulators, HSE06 was 0.73 eV off on average (36% of their size), mostly too low. That missed our marks, but beat predicting no change between like cases. HSE06's isotropic hyperfine couplings were a median of 22% from 9 measured ones. That missed our marks, but beat predicting no change between like cases."], "members": [{"member": "0.8 Å into the amorphous Al₂SiO₅ from interface 1, the Ga face, (0001), of GaN under Al₂SiO₅ (at O160, which was bonded to two Al and one Ga)", "note": "A cell of twice the area moves HSE06's energy of charge +3 by +0.24 eV, +2 by +0.22 eV and +1 by +0.22 eV, so the values aren't converged to better than that.", "HSE06": 7.12, "HISS": 7.7, "r²SCAN": 6.57}, {"member": "2.5 Å into the amorphous Al₂SiO₅ from interface 1, the Ga face, (0001), of GaN under Al₂SiO₅ (at O228, which was bonded to two Si)", "note": "In HSE06 these atoms have left their sites in the clean stack, by up to 1.6 Å: in charge +3, N276. The energies and levels of such a charge include that rearrangement. In HSE06's charge +3 the stack has rebonded well beyond the defect, and an atom over 5 Å away has moved by over 1 Å. Its energy and levels include that rearrangement. The starts as nitrite, in charge +5, lay too high to count or didn't keep that charge at the defect, in HSE06 too. A cell of twice the area moves HSE06's energy of charge +2 by -0.16 eV, so the values aren't converged to better than that.", "HSE06": 5.73, "HISS": 6.15, "r²SCAN": 5.3}, {"member": "2.8 Å into the amorphous Al₂SiO₅ from interface 1, the Ga face, (0001), of GaN under Al₂SiO₅ (at O201, which was bonded to one Al and one Si)", "note": "In HSE06 these atoms have left their sites in the clean stack, by up to 3.0 Å: in charge +5 and +4, O247 and Al265; in charge +3 and +2, Al265; in charge −1, Si199. The energies and levels of such a charge include that rearrangement. In HSE06's charge +5, +4, +3 and −1 the stack has rebonded well beyond the defect, and an atom over 5 Å away has moved by over 1 Å. Its energy and levels include that rearrangement. A cell of twice the area moves HSE06's energy of charge +4 by -0.19 eV, +3 by +0.49 eV, +2 by +0.23 eV and −1 by -0.72 eV, so the values aren't converged to better than that. In a cell of twice the area, charge +3 and −1 relaxed to other bonds, which is part of its change there. In HSE06's charge +5 the atoms that have moved or rebonded reach nearly or right across the cell, so that form may need its own periodic images. ", "HSE06": 6.43, "HISS": 6.91, "r²SCAN": 5.81}, {"member": "4.8 Å into the amorphous Al₂SiO₅ from interface 1, the Ga face, (0001), of GaN under Al₂SiO₅ (at O248, which was bonded to two Al and one Si)", "note": "In HSE06 these atoms have left their sites in the clean stack, by up to 1.8 Å: in charge +5, +4, +3, +2 and +1, Al208 and O216; in charge 0 and −1, Al174. The energies and levels of such a charge include that rearrangement. In charge +1 the atoms ended in different forms in HSE06 and r²SCAN, so part of their difference is one of structure. In HSE06's charge +5, +4, +2 and +1 the stack has rebonded well beyond the defect, and an atom over 5 Å away has moved by over 1 Å. Its energy and levels include that rearrangement. In HSE06's charge +5 and +4 the defect's rebonding has left Si275 short of a bond, about 4 Å away and 0.9 Å into the amorphous Al₂SiO₅ from interface 2, the N face, (000-1), of GaN under Al₂SiO₅. A carrier on such an atom counts as staying at the defect, but the place given doesn't follow it there. In HSE06's charge +5, +4 and +2 the atoms that have moved or rebonded reach nearly or right across the cell, so that form may need its own periodic images. ", "HSE06": 6.16, "HISS": 6.73, "r²SCAN": 5.71}], "agreement": {"margin": 0.05, "all methods": {"on_each_member's_sign": {"agree": 4, "disagree": 0}, "on_each_pair's_order": {"agree": 6, "disagree": 0}}, "HISS against HSE06": {"on_each_member's_sign": {"agree": 4, "disagree": 0}, "on_each_pair's_order": {"agree": 6, "disagree": 0}, "mean_difference": 0.513, "mean_absolute_difference_as_percent_of_the_mean_size": 8.1, "mean_absolute_difference_in_changes_between_members_as_percent_of_their_mean_size": 12.8}, "r²SCAN against HSE06": {"on_each_member's_sign": {"agree": 4, "disagree": 0}, "on_each_pair's_order": {"agree": 6, "disagree": 0}, "mean_difference": -0.513, "mean_absolute_difference_as_percent_of_the_mean_size": 8.1, "mean_absolute_difference_in_changes_between_members_as_percent_of_their_mean_size": 15.1}}}, {"quantity": "the level +1/−1, in eV over the valence edge of GaN", "methods_and_checks": ["Plane-wave PAW DFT, with waves that fade out about a cutoff of 510 eV and end at 561, the one k-point (¼, ¼, ¼) and 0.01 eV of Gaussian smearing. The meta-GGA r²SCAN and the screened hybrid HSE06 each relaxed all the atoms, at a fixed lattice. Each cell is a periodic stack of 200 to 350 atoms or so, and a charge's images are corrected for in a model of layered dielectrics. Each charge has the lowest form that a search found near that site with the charge kept at the defect. Where a level lies outside the stack's gap, one of its charges is only metastable, and may lie several eV over a form that gives its carrier to the bands. A layer's band edges are calculated apart, in the same functional on a k-mesh, and lined up by the potential at its inner atoms. They are the bulk material's, and lack a thin layer's confinement, though a monolayer's are those of the lone sheet. A crystal's have r²SCAN's shift from spin–orbit coupling, which nothing else has, and a glass's lie in the tails of its bands. Against 10 measured levels of dangling bonds at Si and SiC under SiO₂, HSE06 was 0.58 eV off on average (28% of the gap). That failed our check, as it did no better between like cases than predicting no change. On Si its +1/0 levels were on average 0.31 eV too low (28%), and its 0/−1 levels 0.13 eV too high (12%). On SiC those of a C adatom over a second-layer C, which may not be the measured centre, were 2.01 eV too high (62%). On the hollow site, which was tried afterwards, its +1/0 level was 0.43 eV too low (13%), and its 0/−1 level 0.92 eV too high (28%). Against 46 measured levels of main-group defects in bulk crystals, placed in the middle of such stacks' channels, HSE06 gave a value for 43, and was 0.13 eV off on average (7% of the gap). That missed our marks, but beat predicting no change between like cases. Against 24 measured levels of transition metals placed likewise, HSE06 was 0.18 eV off on average (13% of the gap). That passed our check. Against 9 measured levels in insulators, which are less surely assigned, HSE06 gave a value for 7, and was 0.54 eV off on average (8% of the insulator's calculated gap), mostly too low. That missed our marks, but beat predicting no change between like cases. Against 36 measured valence offsets at insulators, HSE06 was 0.73 eV off on average (36% of their size), mostly too low. That missed our marks, but beat predicting no change between like cases. HSE06's isotropic hyperfine couplings were a median of 22% from 9 measured ones. That missed our marks, but beat predicting no change between like cases."], "members": [{"member": "2.5 Å into the amorphous Al₂SiO₅ from interface 1, the Ga face, (0001), of GaN under Al₂SiO₅ (at O228, which was bonded to two Si)", "note": "In HSE06 these atoms have left their sites in the clean stack, by up to 1.6 Å: in charge +3, N276. The energies and levels of such a charge include that rearrangement. In HSE06's charge +3 the stack has rebonded well beyond the defect, and an atom over 5 Å away has moved by over 1 Å. Its energy and levels include that rearrangement. The starts as nitrite, in charge +5, lay too high to count or didn't keep that charge at the defect, in HSE06 too. A cell of twice the area moves HSE06's energy of charge +2 by -0.16 eV, so the values aren't converged to better than that.", "HSE06": 0.88, "HISS": 1.16, "TASK": 0.44, "r²SCAN": 0.35}, {"member": "2.8 Å into the amorphous Al₂SiO₅ from interface 1, the Ga face, (0001), of GaN under Al₂SiO₅ (at O201, which was bonded to one Al and one Si)", "note": "In HSE06 these atoms have left their sites in the clean stack, by up to 3.0 Å: in charge +5 and +4, O247 and Al265; in charge +3 and +2, Al265; in charge −1, Si199. The energies and levels of such a charge include that rearrangement. In HSE06's charge +5, +4, +3 and −1 the stack has rebonded well beyond the defect, and an atom over 5 Å away has moved by over 1 Å. Its energy and levels include that rearrangement. A cell of twice the area moves HSE06's energy of charge +4 by -0.19 eV, +3 by +0.49 eV, +2 by +0.23 eV and −1 by -0.72 eV, so the values aren't converged to better than that. In a cell of twice the area, charge +3 and −1 relaxed to other bonds, which is part of its change there. In HSE06's charge +5 the atoms that have moved or rebonded reach nearly or right across the cell, so that form may need its own periodic images. ", "HSE06": 1.29, "HISS": 1.56, "TASK": 0.57, "r²SCAN": 0.69}], "agreement": {"margin": 0.05, "HISS against HSE06": {"on_each_member's_sign": {"agree": 2, "disagree": 0}, "on_each_pair's_order": {"agree": 1, "disagree": 0}, "mean_difference": 0.275, "mean_absolute_difference_as_percent_of_the_mean_size": 25.3, "mean_absolute_difference_in_changes_between_members_as_percent_of_their_mean_size": 2.4}, "TASK against HSE06": {"on_each_member's_sign": {"agree": 2, "disagree": 0}, "on_each_pair's_order": {"agree": 1, "disagree": 0}, "mean_difference": -0.58, "mean_absolute_difference_as_percent_of_the_mean_size": 53.5, "mean_absolute_difference_in_changes_between_members_as_percent_of_their_mean_size": 68.3}, "r²SCAN against HSE06": {"on_each_member's_sign": {"agree": 2, "disagree": 0}, "on_each_pair's_order": {"agree": 1, "disagree": 0}, "mean_difference": -0.565, "mean_absolute_difference_as_percent_of_the_mean_size": 52.1, "mean_absolute_difference_in_changes_between_members_as_percent_of_their_mean_size": 17.1}}}, {"quantity": "the level +5/+4, in eV over the valence edge of GaN", "methods_and_checks": ["Plane-wave PAW DFT, with waves that fade out about a cutoff of 510 eV and end at 561, the one k-point (¼, ¼, ¼) and 0.01 eV of Gaussian smearing. The meta-GGA r²SCAN and the screened hybrid HSE06 each relaxed all the atoms, at a fixed lattice. Each cell is a periodic stack of 200 to 350 atoms or so, and a charge's images are corrected for in a model of layered dielectrics. Each charge has the lowest form that a search found near that site with the charge kept at the defect. Where a level lies outside the stack's gap, one of its charges is only metastable, and may lie several eV over a form that gives its carrier to the bands. A layer's band edges are calculated apart, in the same functional on a k-mesh, and lined up by the potential at its inner atoms. They are the bulk material's, and lack a thin layer's confinement, though a monolayer's are those of the lone sheet. A crystal's have r²SCAN's shift from spin–orbit coupling, which nothing else has, and a glass's lie in the tails of its bands. Against 10 measured levels of dangling bonds at Si and SiC under SiO₂, HSE06 was 0.58 eV off on average (28% of the gap). That failed our check, as it did no better between like cases than predicting no change. On Si its +1/0 levels were on average 0.31 eV too low (28%), and its 0/−1 levels 0.13 eV too high (12%). On SiC those of a C adatom over a second-layer C, which may not be the measured centre, were 2.01 eV too high (62%). On the hollow site, which was tried afterwards, its +1/0 level was 0.43 eV too low (13%), and its 0/−1 level 0.92 eV too high (28%). Against 46 measured levels of main-group defects in bulk crystals, placed in the middle of such stacks' channels, HSE06 gave a value for 43, and was 0.13 eV off on average (7% of the gap). That missed our marks, but beat predicting no change between like cases. Against 24 measured levels of transition metals placed likewise, HSE06 was 0.18 eV off on average (13% of the gap). That passed our check. Against 9 measured levels in insulators, which are less surely assigned, HSE06 gave a value for 7, and was 0.54 eV off on average (8% of the insulator's calculated gap), mostly too low. That missed our marks, but beat predicting no change between like cases. Against 36 measured valence offsets at insulators, HSE06 was 0.73 eV off on average (36% of their size), mostly too low. That missed our marks, but beat predicting no change between like cases. HSE06's isotropic hyperfine couplings were a median of 22% from 9 measured ones. That missed our marks, but beat predicting no change between like cases."], "members": [{"member": "2.8 Å into the amorphous Al₂SiO₅ from interface 1, the Ga face, (0001), of GaN under Al₂SiO₅ (at O201, which was bonded to one Al and one Si)", "note": "In HSE06 these atoms have left their sites in the clean stack, by up to 3.0 Å: in charge +5 and +4, O247 and Al265; in charge +3 and +2, Al265; in charge −1, Si199. The energies and levels of such a charge include that rearrangement. In HSE06's charge +5, +4, +3 and −1 the stack has rebonded well beyond the defect, and an atom over 5 Å away has moved by over 1 Å. Its energy and levels include that rearrangement. A cell of twice the area moves HSE06's energy of charge +4 by -0.19 eV, +3 by +0.49 eV, +2 by +0.23 eV and −1 by -0.72 eV, so the values aren't converged to better than that. In a cell of twice the area, charge +3 and −1 relaxed to other bonds, which is part of its change there. In HSE06's charge +5 the atoms that have moved or rebonded reach nearly or right across the cell, so that form may need its own periodic images. ", "HSE06": -0.21, "HISS": 0.02, "TASK": -0.83}, {"member": "4.8 Å into the amorphous Al₂SiO₅ from interface 1, the Ga face, (0001), of GaN under Al₂SiO₅ (at O248, which was bonded to two Al and one Si)", "note": "In HSE06 these atoms have left their sites in the clean stack, by up to 1.8 Å: in charge +5, +4, +3, +2 and +1, Al208 and O216; in charge 0 and −1, Al174. The energies and levels of such a charge include that rearrangement. In charge +1 the atoms ended in different forms in HSE06 and r²SCAN, so part of their difference is one of structure. In HSE06's charge +5, +4, +2 and +1 the stack has rebonded well beyond the defect, and an atom over 5 Å away has moved by over 1 Å. Its energy and levels include that rearrangement. In HSE06's charge +5 and +4 the defect's rebonding has left Si275 short of a bond, about 4 Å away and 0.9 Å into the amorphous Al₂SiO₅ from interface 2, the N face, (000-1), of GaN under Al₂SiO₅. A carrier on such an atom counts as staying at the defect, but the place given doesn't follow it there. In HSE06's charge +5, +4 and +2 the atoms that have moved or rebonded reach nearly or right across the cell, so that form may need its own periodic images. ", "HSE06": -0.41, "HISS": -0.12, "TASK": -1.11, "r²SCAN": -0.96}], "agreement": {"margin": 0.05, "HISS against HSE06": {"on_each_member's_sign": {"agree": 1, "disagree": 0, "too_close_to_tell": 1}, "on_each_pair's_order": {"agree": 1, "disagree": 0}, "mean_difference": 0.26, "mean_absolute_difference_as_percent_of_the_mean_size": 83.9, "mean_absolute_difference_in_changes_between_members_as_percent_of_their_mean_size": 30.0}, "TASK against HSE06": {"on_each_member's_sign": {"agree": 2, "disagree": 0}, "on_each_pair's_order": {"agree": 1, "disagree": 0}, "mean_difference": -0.66, "mean_absolute_difference_as_percent_of_the_mean_size": 212.9, "mean_absolute_difference_in_changes_between_members_as_percent_of_their_mean_size": 40.0}}}, {"quantity": "the level +4/+3, in eV over the valence edge of GaN", "methods_and_checks": ["Plane-wave PAW DFT, with waves that fade out about a cutoff of 510 eV and end at 561, the one k-point (¼, ¼, ¼) and 0.01 eV of Gaussian smearing. The meta-GGA r²SCAN and the screened hybrid HSE06 each relaxed all the atoms, at a fixed lattice. Each cell is a periodic stack of 200 to 350 atoms or so, and a charge's images are corrected for in a model of layered dielectrics. Each charge has the lowest form that a search found near that site with the charge kept at the defect. Where a level lies outside the stack's gap, one of its charges is only metastable, and may lie several eV over a form that gives its carrier to the bands. A layer's band edges are calculated apart, in the same functional on a k-mesh, and lined up by the potential at its inner atoms. They are the bulk material's, and lack a thin layer's confinement, though a monolayer's are those of the lone sheet. A crystal's have r²SCAN's shift from spin–orbit coupling, which nothing else has, and a glass's lie in the tails of its bands. Against 10 measured levels of dangling bonds at Si and SiC under SiO₂, HSE06 was 0.58 eV off on average (28% of the gap). That failed our check, as it did no better between like cases than predicting no change. On Si its +1/0 levels were on average 0.31 eV too low (28%), and its 0/−1 levels 0.13 eV too high (12%). On SiC those of a C adatom over a second-layer C, which may not be the measured centre, were 2.01 eV too high (62%). On the hollow site, which was tried afterwards, its +1/0 level was 0.43 eV too low (13%), and its 0/−1 level 0.92 eV too high (28%). Against 46 measured levels of main-group defects in bulk crystals, placed in the middle of such stacks' channels, HSE06 gave a value for 43, and was 0.13 eV off on average (7% of the gap). That missed our marks, but beat predicting no change between like cases. Against 24 measured levels of transition metals placed likewise, HSE06 was 0.18 eV off on average (13% of the gap). That passed our check. Against 9 measured levels in insulators, which are less surely assigned, HSE06 gave a value for 7, and was 0.54 eV off on average (8% of the insulator's calculated gap), mostly too low. That missed our marks, but beat predicting no change between like cases. Against 36 measured valence offsets at insulators, HSE06 was 0.73 eV off on average (36% of their size), mostly too low. That missed our marks, but beat predicting no change between like cases. HSE06's isotropic hyperfine couplings were a median of 22% from 9 measured ones. That missed our marks, but beat predicting no change between like cases."], "members": [{"member": "2.8 Å into the amorphous Al₂SiO₅ from interface 1, the Ga face, (0001), of GaN under Al₂SiO₅ (at O201, which was bonded to one Al and one Si)", "note": "In HSE06 these two charges are never the lowest together. In HSE06 these atoms have left their sites in the clean stack, by up to 3.0 Å: in charge +5 and +4, O247 and Al265; in charge +3 and +2, Al265; in charge −1, Si199. The energies and levels of such a charge include that rearrangement. In HSE06's charge +5, +4, +3 and −1 the stack has rebonded well beyond the defect, and an atom over 5 Å away has moved by over 1 Å. Its energy and levels include that rearrangement. A cell of twice the area moves HSE06's energy of charge +4 by -0.19 eV, +3 by +0.49 eV, +2 by +0.23 eV and −1 by -0.72 eV, so the values aren't converged to better than that. In a cell of twice the area, charge +3 and −1 relaxed to other bonds, which is part of its change there. In HSE06's charge +5 the atoms that have moved or rebonded reach nearly or right across the cell, so that form may need its own periodic images. ", "HSE06": 1.58, "HISS": 2.42, "TASK": 0.53}, {"member": "4.8 Å into the amorphous Al₂SiO₅ from interface 1, the Ga face, (0001), of GaN under Al₂SiO₅ (at O248, which was bonded to two Al and one Si)", "note": "In HSE06 these atoms have left their sites in the clean stack, by up to 1.8 Å: in charge +5, +4, +3, +2 and +1, Al208 and O216; in charge 0 and −1, Al174. The energies and levels of such a charge include that rearrangement. In charge +1 the atoms ended in different forms in HSE06 and r²SCAN, so part of their difference is one of structure. In HSE06's charge +5, +4, +2 and +1 the stack has rebonded well beyond the defect, and an atom over 5 Å away has moved by over 1 Å. Its energy and levels include that rearrangement. In HSE06's charge +5 and +4 the defect's rebonding has left Si275 short of a bond, about 4 Å away and 0.9 Å into the amorphous Al₂SiO₅ from interface 2, the N face, (000-1), of GaN under Al₂SiO₅. A carrier on such an atom counts as staying at the defect, but the place given doesn't follow it there. In HSE06's charge +5, +4 and +2 the atoms that have moved or rebonded reach nearly or right across the cell, so that form may need its own periodic images. ", "HSE06": -0.22, "HISS": -0.02, "TASK": -1.14, "r²SCAN": -0.88}], "agreement": {"margin": 0.05, "HISS against HSE06": {"on_each_member's_sign": {"agree": 1, "disagree": 0, "too_close_to_tell": 1}, "on_each_pair's_order": {"agree": 1, "disagree": 0}, "mean_difference": 0.52, "mean_absolute_difference_as_percent_of_the_mean_size": 57.8, "mean_absolute_difference_in_changes_between_members_as_percent_of_their_mean_size": 35.6}, "TASK against HSE06": {"on_each_member's_sign": {"agree": 2, "disagree": 0}, "on_each_pair's_order": {"agree": 1, "disagree": 0}, "mean_difference": -0.985, "mean_absolute_difference_as_percent_of_the_mean_size": 109.4, "mean_absolute_difference_in_changes_between_members_as_percent_of_their_mean_size": 7.2}}}, {"quantity": "the formation energy of charge +5, in eV, with atoms exchanged with their elements and the Fermi level at the valence edge of GaN", "methods_and_checks": ["Plane-wave PAW DFT, with waves that fade out about a cutoff of 510 eV and end at 561, the one k-point (¼, ¼, ¼) and 0.01 eV of Gaussian smearing. The meta-GGA r²SCAN and the screened hybrid HSE06 each relaxed all the atoms, at a fixed lattice. Each cell is a periodic stack of 200 to 350 atoms or so, and a charge's images are corrected for in a model of layered dielectrics. Each charge has the lowest form that a search found near that site with the charge kept at the defect. Where a level lies outside the stack's gap, one of its charges is only metastable, and may lie several eV over a form that gives its carrier to the bands. A layer's band edges are calculated apart, in the same functional on a k-mesh, and lined up by the potential at its inner atoms. They are the bulk material's, and lack a thin layer's confinement, though a monolayer's are those of the lone sheet. A crystal's have r²SCAN's shift from spin–orbit coupling, which nothing else has, and a glass's lie in the tails of its bands. Against 10 measured levels of dangling bonds at Si and SiC under SiO₂, HSE06 was 0.58 eV off on average (28% of the gap). That failed our check, as it did no better between like cases than predicting no change. On Si its +1/0 levels were on average 0.31 eV too low (28%), and its 0/−1 levels 0.13 eV too high (12%). On SiC those of a C adatom over a second-layer C, which may not be the measured centre, were 2.01 eV too high (62%). On the hollow site, which was tried afterwards, its +1/0 level was 0.43 eV too low (13%), and its 0/−1 level 0.92 eV too high (28%). Against 46 measured levels of main-group defects in bulk crystals, placed in the middle of such stacks' channels, HSE06 gave a value for 43, and was 0.13 eV off on average (7% of the gap). That missed our marks, but beat predicting no change between like cases. Against 24 measured levels of transition metals placed likewise, HSE06 was 0.18 eV off on average (13% of the gap). That passed our check. Against 9 measured levels in insulators, which are less surely assigned, HSE06 gave a value for 7, and was 0.54 eV off on average (8% of the insulator's calculated gap), mostly too low. That missed our marks, but beat predicting no change between like cases. Against 36 measured valence offsets at insulators, HSE06 was 0.73 eV off on average (36% of their size), mostly too low. That missed our marks, but beat predicting no change between like cases. HSE06's isotropic hyperfine couplings were a median of 22% from 9 measured ones. That missed our marks, but beat predicting no change between like cases."], "members": [{"member": "2.8 Å into the amorphous Al₂SiO₅ from interface 1, the Ga face, (0001), of GaN under Al₂SiO₅ (at O201, which was bonded to one Al and one Si)", "note": "In HSE06 these atoms have left their sites in the clean stack, by up to 3.0 Å: in charge +5 and +4, O247 and Al265; in charge +3 and +2, Al265; in charge −1, Si199. The energies and levels of such a charge include that rearrangement. In HSE06's charge +5, +4, +3 and −1 the stack has rebonded well beyond the defect, and an atom over 5 Å away has moved by over 1 Å. Its energy and levels include that rearrangement. A cell of twice the area moves HSE06's energy of charge +4 by -0.19 eV, +3 by +0.49 eV, +2 by +0.23 eV and −1 by -0.72 eV, so the values aren't converged to better than that. In a cell of twice the area, charge +3 and −1 relaxed to other bonds, which is part of its change there. In HSE06's charge +5 the atoms that have moved or rebonded reach nearly or right across the cell, so that form may need its own periodic images. ", "HSE06": 1.67, "HISS": 0.05}, {"member": "4.8 Å into the amorphous Al₂SiO₅ from interface 1, the Ga face, (0001), of GaN under Al₂SiO₅ (at O248, which was bonded to two Al and one Si)", "note": "In HSE06 these atoms have left their sites in the clean stack, by up to 1.8 Å: in charge +5, +4, +3, +2 and +1, Al208 and O216; in charge 0 and −1, Al174. The energies and levels of such a charge include that rearrangement. In charge +1 the atoms ended in different forms in HSE06 and r²SCAN, so part of their difference is one of structure. In HSE06's charge +5, +4, +2 and +1 the stack has rebonded well beyond the defect, and an atom over 5 Å away has moved by over 1 Å. Its energy and levels include that rearrangement. In HSE06's charge +5 and +4 the defect's rebonding has left Si275 short of a bond, about 4 Å away and 0.9 Å into the amorphous Al₂SiO₅ from interface 2, the N face, (000-1), of GaN under Al₂SiO₅. A carrier on such an atom counts as staying at the defect, but the place given doesn't follow it there. In HSE06's charge +5, +4 and +2 the atoms that have moved or rebonded reach nearly or right across the cell, so that form may need its own periodic images. ", "HSE06": 2.09, "HISS": 0.83, "r²SCAN": 5.16}], "agreement": {"margin": 0.05, "all methods": {"on_each_member's_sign": {"agree": 1, "disagree": 0, "too_close_to_tell": 1}, "on_each_pair's_order": {"agree": 1, "disagree": 0}}, "HISS against HSE06": {"on_each_member's_sign": {"agree": 1, "disagree": 0, "too_close_to_tell": 1}, "on_each_pair's_order": {"agree": 1, "disagree": 0}, "mean_difference": -1.44, "mean_absolute_difference_as_percent_of_the_mean_size": 76.6, "mean_absolute_difference_in_changes_between_members_as_percent_of_their_mean_size": 85.7}}}, {"quantity": "the formation energy of charge +4, in eV, with atoms exchanged with their elements and the Fermi level at the valence edge of GaN", "methods_and_checks": ["Plane-wave PAW DFT, with waves that fade out about a cutoff of 510 eV and end at 561, the one k-point (¼, ¼, ¼) and 0.01 eV of Gaussian smearing. The meta-GGA r²SCAN and the screened hybrid HSE06 each relaxed all the atoms, at a fixed lattice. Each cell is a periodic stack of 200 to 350 atoms or so, and a charge's images are corrected for in a model of layered dielectrics. Each charge has the lowest form that a search found near that site with the charge kept at the defect. Where a level lies outside the stack's gap, one of its charges is only metastable, and may lie several eV over a form that gives its carrier to the bands. A layer's band edges are calculated apart, in the same functional on a k-mesh, and lined up by the potential at its inner atoms. They are the bulk material's, and lack a thin layer's confinement, though a monolayer's are those of the lone sheet. A crystal's have r²SCAN's shift from spin–orbit coupling, which nothing else has, and a glass's lie in the tails of its bands. Against 10 measured levels of dangling bonds at Si and SiC under SiO₂, HSE06 was 0.58 eV off on average (28% of the gap). That failed our check, as it did no better between like cases than predicting no change. On Si its +1/0 levels were on average 0.31 eV too low (28%), and its 0/−1 levels 0.13 eV too high (12%). On SiC those of a C adatom over a second-layer C, which may not be the measured centre, were 2.01 eV too high (62%). On the hollow site, which was tried afterwards, its +1/0 level was 0.43 eV too low (13%), and its 0/−1 level 0.92 eV too high (28%). Against 46 measured levels of main-group defects in bulk crystals, placed in the middle of such stacks' channels, HSE06 gave a value for 43, and was 0.13 eV off on average (7% of the gap). That missed our marks, but beat predicting no change between like cases. Against 24 measured levels of transition metals placed likewise, HSE06 was 0.18 eV off on average (13% of the gap). That passed our check. Against 9 measured levels in insulators, which are less surely assigned, HSE06 gave a value for 7, and was 0.54 eV off on average (8% of the insulator's calculated gap), mostly too low. That missed our marks, but beat predicting no change between like cases. Against 36 measured valence offsets at insulators, HSE06 was 0.73 eV off on average (36% of their size), mostly too low. That missed our marks, but beat predicting no change between like cases. HSE06's isotropic hyperfine couplings were a median of 22% from 9 measured ones. That missed our marks, but beat predicting no change between like cases."], "members": [{"member": "2.8 Å into the amorphous Al₂SiO₅ from interface 1, the Ga face, (0001), of GaN under Al₂SiO₅ (at O201, which was bonded to one Al and one Si)", "note": "In HSE06 these atoms have left their sites in the clean stack, by up to 3.0 Å: in charge +5 and +4, O247 and Al265; in charge +3 and +2, Al265; in charge −1, Si199. The energies and levels of such a charge include that rearrangement. In HSE06's charge +5, +4, +3 and −1 the stack has rebonded well beyond the defect, and an atom over 5 Å away has moved by over 1 Å. Its energy and levels include that rearrangement. A cell of twice the area moves HSE06's energy of charge +4 by -0.19 eV, +3 by +0.49 eV, +2 by +0.23 eV and −1 by -0.72 eV, so the values aren't converged to better than that. In a cell of twice the area, charge +3 and −1 relaxed to other bonds, which is part of its change there. In HSE06's charge +5 the atoms that have moved or rebonded reach nearly or right across the cell, so that form may need its own periodic images. ", "HSE06": 1.46, "HISS": 0.07}, {"member": "4.8 Å into the amorphous Al₂SiO₅ from interface 1, the Ga face, (0001), of GaN under Al₂SiO₅ (at O248, which was bonded to two Al and one Si)", "note": "In HSE06 these atoms have left their sites in the clean stack, by up to 1.8 Å: in charge +5, +4, +3, +2 and +1, Al208 and O216; in charge 0 and −1, Al174. The energies and levels of such a charge include that rearrangement. In charge +1 the atoms ended in different forms in HSE06 and r²SCAN, so part of their difference is one of structure. In HSE06's charge +5, +4, +2 and +1 the stack has rebonded well beyond the defect, and an atom over 5 Å away has moved by over 1 Å. Its energy and levels include that rearrangement. In HSE06's charge +5 and +4 the defect's rebonding has left Si275 short of a bond, about 4 Å away and 0.9 Å into the amorphous Al₂SiO₅ from interface 2, the N face, (000-1), of GaN under Al₂SiO₅. A carrier on such an atom counts as staying at the defect, but the place given doesn't follow it there. In HSE06's charge +5, +4 and +2 the atoms that have moved or rebonded reach nearly or right across the cell, so that form may need its own periodic images. ", "HSE06": 1.69, "HISS": 0.71, "r²SCAN": 4.2}], "agreement": {"margin": 0.05, "all methods": {"on_each_member's_sign": {"agree": 2, "disagree": 0}, "on_each_pair's_order": {"agree": 1, "disagree": 0}}, "HISS against HSE06": {"on_each_member's_sign": {"agree": 2, "disagree": 0}, "on_each_pair's_order": {"agree": 1, "disagree": 0}, "mean_difference": -1.19, "mean_absolute_difference_as_percent_of_the_mean_size": 75.2, "mean_absolute_difference_in_changes_between_members_as_percent_of_their_mean_size": 178.3}}}]}